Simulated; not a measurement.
{"formula": "Ag5ZnAl6", "space_group": "Cmmm", "property": "relaxed structure and formation energy", "method": {"name": "r²SCAN", "program": "dft", "known_error": "On alloys and other crystals with few anions or none in our tests, it missed measured formation enthalpies by 0.05 eV per atom and volumes by 1.5% on average. Its competing phases and elements may have used any of our builds. Put on one zero, their energies agreed within 0.13 meV per atom in nine of ten, but about one magnetic run in fifty ended in another state."}, "notes": ["A learned potential took the relaxation's first steps, and DFT finished it. No distortion of lower symmetry was looked for, except any that an order of spins or orbitals brings, so the crystal may be unstable against one.", "The hull is built from a list of measured and predicted phases of these elements, in the same method. Most of those were relaxed by a learned potential and then loosely by DFT, which in a few left the potential's cell as it was.", "In our tests the cohesive energies of 22 transition metals missed by 0.4 eV per atom on average, and a compound carries its elements' errors in proportion.", "The states at the Fermi level are averaged over about 0.1 eV.", "A label such as Ag1 counts that element's sites, in the structure's order.", "The formation energy is relative to fcc Ag, hcp Zn and fcc Al.", "Our list of phases has no other structure of this formula, so none was compared."], "structure": {"cell": {"a": 4.036, "b": 12.139, "c": 8.024}, "sites": [["Ag", "2a", 0, 0, 0], ["Ag", "4i", 0, 0.333, 0], ["Ag", "4j", 0, 0.3364, 0.5], ["Zn", "2d", 0, 0, 0.5], ["Al", "4l", 0, 0.5, 0.2528], ["Al", "8n", 0, 0.1655, 0.2531]], "relaxed_in": "r²SCAN", "before_relaxation": {"source": "a calculated one from the Alexandria database", "space_group": "P2/m", "cell": {"a": 4.052, "b": 8.053, "c": 6.47, "beta": 106.21}, "sites": [["Ag", "1a", 0, 0, 0], ["Ag", "2m", 0.3326, 0, 0.6654], ["Ag", "2n", 0.3312, 0.5, 0.6724], ["Zn", "1b", 0, 0.5, 0], ["Al", "2j", 0.5, 0.2527, 0], ["Al", "4o", 0.1678, 0.2524, 0.3317]]}}, "values": {"formation_energy_eV_per_atom": 0.04, "energy_above_hull_meV_per_atom": 78, "cohesive_energy_eV_per_atom": 3.07, "band_gap_eV": 0.0, "states_at_fermi_level_per_eV_per_atom": 0.35, "unenhanced_sommerfeld_coefficient_mJ_per_K2_per_mol_of_atoms": 0.82, "density_g_per_cm3": 6.48, "volume_Å3_per_atom": 16.38, "magnetic_order": "none", "dimensions_of_bonding": 3, "is_polar": false, "nearest_neighbours_Å": {"Ag–Al": 2.81, "Zn–Al": 2.82, "Ag–Ag": 2.85}, "neighbours": {"Ag1": "8 Al at 2.86 Å and 4 Ag at 2.86 Å [cuboctahedron]", "Ag2": "4 Ag (2 at 2.85 and 2 at 2.86 Å) and 8 Al (4 at 2.86 and 4 at 2.87 Å) [cuboctahedron]", "Ag3": "8 Al (2 at 2.81, 4 at 2.83 and 2 at 2.87 Å), 2 Zn at 2.83 Å and 2 Ag at 2.91 Å [cuboctahedron]", "Zn": "8 Al (4 at 2.82 and 4 at 2.83 Å) and 4 Ag at 2.83 Å [cuboctahedron]", "Al1": "6 Ag (2 at 2.81, 2 at 2.86 and 2 at 2.87 Å), 2 Zn at 2.83 Å and 4 Al at 2.85 Å [cuboctahedron]", "Al2": "1 Zn at 2.82 Å, 7 Ag (2 at 2.83, 3 at 2.86 and 2 at 2.87 Å) and 4 Al (2 at 2.85 and 2 at 2.88 Å) [cuboctahedron]"}, "lowest_mixture_of_other_formulas": [{"formula": "AgAl", "space_group": "Pmmn", "share_of_atoms": 0.75, "formation_energy_eV_per_atom": -0.043, "structure_is_from": "Alexandria"}, {"formula": "AgZn2", "space_group": "Fd-3m", "share_of_atoms": 0.125, "formation_energy_eV_per_atom": -0.048, "structure_is_by_analogy": true}, {"formula": "Al", "share_of_atoms": 0.125}], "energy_above_that_mixture_meV_per_atom": 78}, "notes_on_the_results": {"notes": ["The crystal's relaxation began in space group P2/m with 12 atoms in the primitive cell, and ended within 0.03 Å of the higher symmetry of space group Cmmm.", "No lower state came from starting with parallel spins."]}, "run_times": {"relaxation_and_ground_state": ["The learned potential PET-MAD, first guess at the structure, which DFT may not use (12 atoms): 13 s on 4 vCPUs (AMD EPYC).", "r²SCAN single point, 2 runs (12 atoms): 10 s (144 k-points, light settings) and 19 s (48 k-points, spin-polarised) on 4 vCPUs (Intel Xeon).", "r²SCAN single point, 2 runs (12 atoms, 144 k-points, spin-polarised, light settings): 5 to 8 s each on 16 vCPUs.", "r²SCAN relaxation, 3 runs (12 atoms): from 14 s (432 k-points, 5 steps) to 26 s (216 k-points, 13 steps) on 16 vCPUs, summing to 60 s.", "r²SCAN single point with band energies (12 atoms, 240 k-points, bands at 342 k-points): 13 s on 16 vCPUs (Intel Xeon).", "Together these used 26 vCPU-minutes."]}}